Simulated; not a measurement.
{"material": "amorphous SiO₂/largely crystalline HfO₂ with an oxide layer of Mg, at 10.9×10¹⁴ cations/cm²", "family": "thinner and thicker dipole layers between amorphous silica and largely crystalline hafnia", "design": {"dopant": "Mg", "codopant": null, "share": 50, "cations": 12}, "added_cations_1e14_per_cm2": {"Mg": 10.88}, "method": "Learned potentials made this structure. NEP89 quenched the two films, and PET-MAD relaxed them, and then, with every mass set to 25 u, melted the middle of the stack at 5000 K, held it at 3200 K for 4.5 ps, cooled it to 1400 K in 9 ps and then to 100 K, and relaxed it. r²SCAN at 500 eV (PAW, Γ point, dipole correction) then relaxed it for up to 12 steps, towards 0.12 eV/Å. Atoms tagged 0 stayed where the potentials put them, and those tagged 2 moved as one body. The undoped stacks' and crystalline oxides' values were calculated beforehand in the DFT code, with the same PAW files. A threshold shift is the vacuum step of a blank, which is the same stack with a layer of HfO₂, less this stack's. The blank's layer has as many cations as this one. What HSE06 adds to the blank is taken from a blank with eight. No cell was tested for whether bonds still join the silica to the hafnia.", "check_against_measurements": "At this dose the method failed its check. With La, Al and Y, mean shifts from the blank were 0.37 V off, where predicting no shift gives 0.29, though the three came out in the measured order. From the stack with no layer, which wasn't the check's zero, they were 0.20 V off. The measured values were interpolated or scaled from other doses, and the other elements and quantities are unchecked at this one. Measured with Mg alone, in other stacks: −0.2 V (Ritzenthaler et al., ICICDT 2015) and −0.5 V (Sato et al., VLSI Symposium 2008), both at unknown doses.", "limits": "There is no silicon channel, gate metal or fixed charge, and the layer was put at the interface by hand. The potentials have no explicit long-range electrostatics. PET-MAD's energies favour large dipoles more than r²SCAN's do, so it probably exaggerates differences between layers. The slab's free faces can set its gap. The melt's height is fixed by an assumed volume for each oxide, which the added thickness mostly repeats.", "note": "This is one small glass. Its step scatters from glass to glass by 0.6 to 1.2 V, depending on the layer, so only the mean of many is a prediction. A state's shares are as the DFT code divides it among the atoms, and another division would give other shares.", "zero_of_the_shifts": "The blank only adds HfO₂ to HfO₂, which should shift nothing, yet its vacuum step lies 0.41 ± 0.05 V from that of the stack with no layer, for an unknown cause. So the zero of these shifts is unsure by about that much, and those from the blank were mostly more negative than the measured ones.", "threshold_shift_of_all_cells_V": {"mean": -0.498, "standard_error": 0.091, "cells": 128, "mean_from_the_stack_with_no_layer": -0.088}, "r2SCAN": {"vacuum_step_hafnia_less_silica_eV": -2.591, "slab_gap_eV": 1.806, "highest_filled_state_shares": {"O": 0.94, "Si": 0.04, "Hf": 0.0, "Mg": 0.02}, "lowest_empty_state_shares": {"O": 0.55, "Si": 0.0, "Hf": 0.41, "Mg": 0.04}, "threshold_shift_V": 0.708, "largest_force_left_eV_per_angstrom": 0.088, "dopants": {"Mg": {"effective_coordination_number": 4.09, "oxygen_bond_angstrom": 2.009, "share_of_its_oxygens_on_Si": 0.53, "share_of_its_oxygens_on_Hf": 0.55}}, "Si_O_Si_bridges": 39, "oxygens_on_one_Si": 18, "O_O_bonds": 0}, "structure_from_the_learned_potentials": {"cell_angstrom": [10.5, 10.5, 29.0], "elements": "O O O Si O O O Si Si Si O O O O Si O O O O O O O O O O Si Si O O O Si Si O Si O O Si O O O Si Si Si O Si O O Si O O O O O O O O Si O Si O O Si Si O Si O Si Si O Si O O O Hf O O Hf O O Hf O O O Hf O O Hf Hf Hf O O Hf Hf O O O Hf Hf O O O O O O O Hf O Hf Hf Hf O O O O O O O Hf O O Hf O O Hf O Hf O O O Hf Hf O Hf O O O O O O O O Hf Hf O Mg O Mg Mg Mg O Mg Mg Mg O Mg O O O O Mg O O Mg O Mg Mg O O", "tags": "100111011010110110000010100110101110001000001010011100100010110000110111221221111112122221112211212222122111121212221111221121111111212112222121111111111111111111111111", "positions_angstrom": [[8.981, 10.29, 11.674], [8.244, 7.063, 5.246], [1.873, 1.411, 7.065], [5.253, 0.208, 13.089], [1.353, 4.478, 11.998], [2.168, 6.318, 10.327], [1.326, 9.439, 7.334], [8.881, 6.574, 12.376], [10.403, 2.981, 9.54], [7.905, 9.722, 8.541], [0.496, 3.884, 14.878], [9.821, 8.393, 6.524], [7.88, 7.778, 11.679], [2.966, 2.22, 19.19], [4.308, 3.884, 6.454], [2.397, 1.979, 11.608], [6.488, 3.245, 10.931], [9.495, 9.501, 8.871], [7.973, 9.884, 5.33], [5.726, 4.216, 5.731], [7.394, 2.097, 5.598], [3.8, 10.243, 7.559], [2.558, 9.157, 12.323], [7.485, 3.846, 7.647], [7.142, 5.632, 9.405], [7.238, 3.66, 6.034], [0.405, 1.994, 6.814], [1.428, 3.455, 9.677], [8.277, 5.068, 12.067], [1.698, 5.361, 7.801], [2.191, 8.201, 13.631], [2.68, 9.256, 8.182], [3.849, 3.912, 11.094], [3.651, 9.164, 11.036], [10.035, 2.012, 10.774], [7.784, 0.582, 7.66], [1.443, 4.853, 6.27], [3.001, 4.612, 5.76], [0.852, 0.837, 17.149], [8.394, 4.509, 5.256], [8.338, 4.94, 8.505], [3.43, 1.327, 7.454], [1.965, 6.646, 8.74], [0.536, 7.417, 8.797], [7.649, 9.423, 11.49], [4.382, 4.26, 8.058], [9.396, 4.243, 9.516], [0.031, 8.687, 7.927], [7.431, 8.528, 7.502], [2.658, 9.571, 9.809], [4.695, 8.024, 10.879], [6.675, 10.056, 12.628], [0.649, 3.451, 6.177], [0.347, 5.81, 5.467], [7.116, 9.654, 9.96], [4.195, 2.248, 6.367], [9.213, 5.822, 5.782], [9.158, 5.789, 7.409], [7.428, 3.645, 12.158], [9.852, 1.128, 5.934], [0.845, 8.846, 14.218], [9.484, 1.282, 12.07], [8.248, 0.815, 6.106], [3.086, 7.684, 8.121], [8.273, 8.459, 6.087], [10.147, 2.132, 8.21], [1.297, 6.058, 11.679], [2.274, 3.482, 11.071], [3.798, 1.894, 8.927], [9.72, 3.46, 15.773], [10.294, 6.674, 11.605], [3.374, 7.976, 14.684], [9.216, 1.006, 21.478], [5.293, 9.843, 22.179], [4.413, 0.054, 11.629], [4.019, 2.7, 23.377], [5.492, 6.163, 21.867], [4.274, 7.687, 17.591], [9.544, 7.896, 21.009], [3.87, 4.276, 19.278], [7.181, 7.832, 18.102], [1.968, 6.706, 19.963], [2.141, 9.399, 18.955], [2.912, 7.726, 23.123], [4.906, 10.115, 14.551], [1.124, 4.376, 21.684], [5.386, 2.63, 21.837], [7.846, 0.963, 23.015], [0.454, 6.372, 21.666], [3.96, 0.26, 17.071], [6.218, 0.754, 18.459], [4.027, 1.467, 15.434], [2.672, 4.379, 22.986], [3.473, 9.681, 23.572], [8.937, 3.718, 21.209], [7.258, 6.899, 20.847], [0.054, 2.574, 21.944], [0.339, 0.368, 15.172], [6.091, 8.111, 22.668], [6.941, 5.951, 23.364], [3.878, 4.283, 21.341], [6.406, 4.349, 21.46], [5.953, 2.15, 16.01], [8.806, 9.484, 22.977], [1.218, 8.321, 22.214], [9.233, 3.921, 19.222], [5.999, 6.423, 15.682], [5.901, 6.403, 17.637], [4.332, 0.634, 19.061], [8.067, 7.585, 22.538], [3.6, 4.804, 14.43], [9.215, 2.633, 23.496], [2.749, 2.776, 16.321], [1.541, 2.709, 23.549], [1.642, 6.134, 23.428], [1.196, 0.717, 22.008], [1.159, 6.345, 16.224], [6.383, 2.717, 17.869], [8.345, 2.311, 12.676], [7.745, 5.237, 18.51], [10.303, 9.813, 21.415], [3.946, 7.753, 21.465], [10.259, 3.712, 17.335], [2.129, 4.682, 15.69], [6.23, 0.02, 23.754], [8.541, 7.03, 19.239], [4.842, 9.482, 20.015], [0.288, 2.616, 19.733], [10.109, 5.652, 19.767], [3.488, 7.908, 19.472], [1.434, 2.538, 18.041], [4.803, 6.124, 19.631], [7.978, 4.277, 22.862], [5.164, 4.381, 17.711], [6.509, 0.902, 21.45], [9.586, 10.075, 19.493], [2.29, 0.664, 14.646], [6.74, 2.716, 23.345], [9.371, 6.009, 22.874], [3.896, 0.904, 21.501], [4.097, 5.991, 23.386], [0.329, 9.51, 18.073], [2.771, 1.099, 23.147], [10.002, 9.381, 16.206], [5.771, 4.089, 9.262], [9.362, 1.866, 15.463], [7.441, 2.482, 14.74], [1.967, 0.574, 12.71], [4.256, 8.994, 16.102], [8.156, 2.355, 18.625], [7.252, 5.538, 14.445], [4.254, 1.89, 10.738], [6.117, 6.715, 10.992], [8.292, 4.161, 15.562], [10.279, 7.537, 15.354], [0.093, 0.956, 13.18], [8.902, 6.762, 13.978], [10.17, 7.643, 18.139], [1.977, 6.736, 12.976], [4.6, 6.517, 14.277], [6.608, 3.792, 13.554], [5.266, 2.68, 19.657], [7.87, 0.711, 19.65], [4.914, 1.772, 13.398], [4.753, 4.221, 12.854], [0.996, 6.159, 18.277], [5.681, 6.029, 12.769], [2.244, 4.573, 18.047]]}, "structure_after_r2SCAN": {"cell_angstrom": [10.5, 10.5, 29.0], "elements": "O O O Si O O O Si Si Si O O O O Si O O O O O O O O O O Si Si O O O Si Si O Si O O Si O O O Si Si Si O Si O O Si O O O O O O O O Si O Si O O Si Si O Si O Si Si O Si O O O Hf O O Hf O O Hf O O O Hf O O Hf Hf Hf O O Hf Hf O O O Hf Hf O O O O O O O Hf O Hf Hf Hf O O O O O O O Hf O O Hf O O Hf O Hf O O O Hf Hf O Hf O O O O O O O O Hf Hf O Mg O Mg Mg Mg O Mg Mg Mg O Mg O O O O Mg O O Mg O Mg Mg O O", "tags": "100111011010110110000010100110101110001000001010011100100010110000110111221221111112122221112211212222122111121212221111221121111111212112222121111111111111111111111111", "positions_angstrom": [[9.034, 10.211, 11.602], [8.244, 7.063, 5.246], [1.873, 1.411, 7.065], [5.318, 0.078, 13.016], [1.431, 4.376, 11.943], [2.201, 6.286, 10.308], [1.326, 9.439, 7.334], [8.908, 6.46, 12.294], [10.425, 2.986, 9.52], [7.905, 9.722, 8.541], [0.498, 3.756, 14.706], [9.821, 8.393, 6.524], [7.938, 7.69, 11.6], [3.012, 2.08, 19.024], [4.308, 3.884, 6.454], [2.496, 1.907, 11.54], [6.533, 3.106, 10.834], [9.495, 9.501, 8.871], [7.973, 9.884, 5.33], [5.726, 4.216, 5.731], [7.394, 2.097, 5.598], [3.8, 10.243, 7.559], [2.633, 9.051, 12.275], [7.485, 3.846, 7.647], [7.152, 5.604, 9.419], [7.238, 3.66, 6.034], [0.405, 1.994, 6.814], [1.462, 3.416, 9.625], [8.295, 4.951, 12.016], [1.698, 5.361, 7.801], [2.228, 8.101, 13.567], [2.68, 9.256, 8.182], [3.916, 3.864, 11.022], [3.698, 9.077, 10.976], [10.066, 1.999, 10.742], [7.784, 0.582, 7.66], [1.443, 4.853, 6.27], [3.001, 4.612, 5.76], [0.922, 0.673, 17.006], [8.394, 4.509, 5.256], [8.338, 4.94, 8.505], [3.43, 1.327, 7.454], [1.965, 6.646, 8.74], [0.536, 7.417, 8.797], [7.708, 9.332, 11.443], [4.382, 4.26, 8.058], [9.417, 4.248, 9.503], [0.031, 8.687, 7.927], [7.431, 8.528, 7.502], [2.669, 9.553, 9.811], [4.722, 7.929, 10.777], [6.748, 9.922, 12.612], [0.649, 3.451, 6.177], [0.347, 5.81, 5.467], [7.112, 9.629, 9.953], [4.195, 2.248, 6.367], [9.213, 5.822, 5.782], [9.158, 5.789, 7.409], [7.449, 3.524, 12.072], [9.852, 1.128, 5.934], [0.867, 8.742, 14.118], [9.521, 1.206, 11.995], [8.248, 0.815, 6.106], [3.086, 7.684, 8.121], [8.273, 8.459, 6.087], [10.147, 2.132, 8.21], [1.334, 5.952, 11.636], [2.354, 3.401, 10.985], [3.798, 1.894, 8.927], [9.744, 3.317, 15.62], [10.324, 6.535, 11.543], [3.398, 7.875, 14.629], [9.259, 0.839, 21.309], [5.336, 9.675, 22.01], [4.498, -0.061, 11.558], [4.062, 2.533, 23.208], [5.535, 5.996, 21.697], [4.31, 7.523, 17.448], [9.583, 7.736, 20.846], [3.912, 4.126, 19.108], [7.224, 7.685, 17.962], [2.013, 6.537, 19.819], [2.146, 9.218, 18.808], [2.955, 7.558, 22.954], [4.953, 9.983, 14.468], [1.167, 4.209, 21.514], [5.429, 2.462, 21.667], [7.889, 0.796, 22.846], [0.498, 6.205, 21.497], [3.994, 0.146, 16.952], [6.27, 0.615, 18.308], [4.05, 1.343, 15.301], [2.715, 4.212, 22.817], [3.516, 9.513, 23.402], [8.975, 3.546, 21.04], [7.301, 6.727, 20.686], [0.097, 2.407, 21.774], [0.374, 0.227, 15.041], [6.134, 7.944, 22.499], [6.984, 5.783, 23.195], [3.921, 4.116, 21.172], [6.45, 4.181, 21.29], [5.981, 2.006, 15.887], [8.849, 9.317, 22.808], [1.261, 8.153, 22.044], [9.296, 3.759, 19.056], [6.043, 6.298, 15.569], [5.943, 6.25, 17.507], [4.392, 0.501, 18.923], [8.11, 7.417, 22.369], [3.645, 4.717, 14.33], [9.258, 2.466, 23.327], [2.752, 2.651, 16.148], [1.584, 2.542, 23.38], [1.686, 5.967, 23.258], [1.239, 0.55, 21.839], [1.18, 6.216, 16.08], [6.45, 2.577, 17.717], [8.352, 2.189, 12.615], [7.793, 5.071, 18.358], [10.346, 9.646, 21.246], [3.989, 7.586, 21.296], [10.316, 3.563, 17.174], [2.133, 4.557, 15.526], [6.273, -0.147, 23.585], [8.582, 6.864, 19.077], [4.875, 9.317, 19.845], [0.342, 2.46, 19.577], [10.157, 5.489, 19.613], [3.519, 7.758, 19.312], [1.485, 2.387, 17.877], [4.847, 5.966, 19.477], [8.021, 4.109, 22.693], [5.209, 4.228, 17.558], [6.552, 0.734, 21.281], [9.604, 9.901, 19.333], [2.332, 0.517, 14.522], [6.783, 2.548, 23.176], [9.414, 5.842, 22.705], [3.939, 0.736, 21.332], [4.14, 5.824, 23.216], [0.338, 9.357, 17.904], [2.814, 0.932, 22.978], [9.977, 9.259, 16.071], [5.792, 4.031, 9.208], [9.388, 1.724, 15.345], [7.455, 2.336, 14.608], [2.006, 0.475, 12.579], [4.317, 8.884, 16.014], [8.222, 2.198, 18.464], [7.275, 5.419, 14.313], [4.365, 1.823, 10.706], [6.141, 6.64, 10.918], [8.31, 4.019, 15.446], [10.278, 7.415, 15.233], [0.148, 0.877, 13.079], [8.918, 6.651, 13.893], [10.205, 7.483, 17.982], [1.99, 6.63, 12.945], [4.636, 6.436, 14.191], [6.608, 3.673, 13.453], [5.31, 2.526, 19.496], [7.927, 0.545, 19.458], [4.964, 1.644, 13.31], [4.786, 4.171, 12.763], [1.038, 6.013, 18.121], [5.735, 5.957, 12.697], [2.29, 4.432, 17.884]]}, "run_times": ["melt and quench of 2 cells with the learned potential PET-MAD, 64 runs (168 atoms): 2,048 to 5,435 s each on 4 vCPUs (AMD EPYC, Intel Xeon).", "r²SCAN relaxation, 128 runs (168 atoms): 111 to 1,016 s each on 16 vCPUs (AMD EPYC, Intel Xeon).", "HSE06 single point, 4 runs (168 atoms): 385 to 671 s each on 16 vCPUs (AMD EPYC, Intel Xeon)."]}